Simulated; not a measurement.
{"formula": "I", "space_group": "Cmce", "property": "spin–orbit splittings at the band edges", "method": {"name": "r²SCAN with spin–orbit coupling", "program": "dft", "known_error": "In our tests on 11 semiconductors with no atom heavier than tellurium, r²SCAN's split-off energies were typically 5% under the measured ones (in Carrier and Wei, arXiv:cond-mat/0403409), while its gaps are usually too narrow, and its spin splittings have had only one test against measurement (Sakano et al., arXiv:1205.3005)."}, "notes": ["The bands, and so the gap, were made self-consistent with spin–orbit coupling, with no atom moved.", "The crystal has an inversion, which with time reversal keeps every level twofold, so no band's spins are split.", "Coordinates of k are in the reciprocal axes of the conventional cell.", "The remaining notes are on the crystal's structure and ground state.", "With spin–orbit coupling a gap in r²SCAN+rVV10 is usually too narrow, so it needn't be nearer the real one than the gap without."], "caution": "The crystal's structure or ground state is in some doubt; see the notes after the results.", "structure": {"cell": {"a": 7.337, "b": 4.545, "c": 9.757}, "sites": [["I", "8f", 0, 0.1622, 0.1207]], "relaxed_in": "r²SCAN+rVV10", "starting_structure": "a measured one from the Crystallography Open Database"}, "values": {"r²SCAN_gap_without_the_coupling_eV": 1.15, "r²SCAN_gap_with_the_coupling_eV": 0.94, "valence_top_at": "zone-boundary point k = (0.5, 0.5, 0.5)", "conduction_bottom_at": "near k = (1, 0.06, 0)", "valence_spin_splitting_meV": 0, "valence_spin_splitting_coefficient_α_eV_Å": 0, "conduction_spin_splitting_meV": 0, "conduction_spin_splitting_coefficient_α_eV_Å": 0}, "measured": ["The measured band gap is 1.3 eV, at an unstated temperature, taken here to be of the form with space group Cmce (quoted by Kothakonda et al., arXiv:2208.02841, 2022).", "A measured gap includes the effects of vibrations and of spin–orbit coupling, which usually narrow it, and an optical one is lower again by the exciton's binding. Where the gap is indirect, a value that isn't said to be direct or indirect may be the lowest direct gap.", "Measured: band gap 1.25 eV.", "Measured: band gap 1.3 eV."], "ground_state": {"method": "r²SCAN+rVV10", "program": "dft", "energy_above_hull_meV_per_atom": 0, "magnetic_order": "none"}, "notes_on_the_results": {"notes": ["Without the coupling, neither edge is a threefold level that lies clear of the other bands, so no split-off energy is given.", "The remaining notes are on the crystal's structure and ground state.", "Learned potentials relaxed some other structures of this formula and put them higher, and DFT didn't calculate them, so one may still be lower.", "In our tests on crystals of molecules, so narrow a gap in r²SCAN+rVV10 was typically 25 to 40% narrower than HSE06's, which may itself be too narrow."]}, "run_times": {"this_property": ["r²SCAN single point, 2 runs (4 atoms): 7 s (60 k-points) and 11 s (252 k-points) on 4 vCPUs (AMD EPYC).", "r²SCAN single point with band energies, 6 runs (4 atoms, 60 k-points): from 6 s (bands at 10 k-points) to 11 s (bands at 53 k-points) on 4 vCPUs (AMD EPYC), summing to 48 s.", "r²SCAN+SOC single point with band energies (4 atoms, 60 k-points, with a search for the band edges over many further k-points): 8 s on 16 vCPUs (AMD EPYC).", "Together these used 6.5 vCPU-minutes."]}}